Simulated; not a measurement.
{"formula": "RbPdSe", "space_group": "C2/m", "property": "orbital make-up of the electronic states", "method": {"name": "r²SCAN+rVV10, with Löwdin's projections of the states", "program": "our DFT code", "known_error": "In our tests on 61 crystals, our DFT code and VASP agreed within 0.05 eV on a centre and 1 point on a share nine times in ten, but another choice of orbitals often changes a share by 10 to 60% of itself, and typically moves a centre by 0.1 eV, or by 0.3 for an early metal's d and 0.7 for a metal's p."}, "notes": ["Our DFT code projects the states on free atoms' orbitals, made orthogonal by Löwdin's method, and our own script averages over energy, so counts and shares are approximate.", "A shell's centre is the mean energy of the middle 80% of its filled states, over all its element's atoms, and its marks are the means around their 10% and 90% points. Its count includes its share of the bonds, so a formally empty shell has one too.", "Energies are from the Fermi level, and states are counted down to −12 eV, or −17 for Rb 4p and Se 4p. A shell may have gaps between its marks, so its centre is a mean and needn't be a level. Weight in a distant band can pull a mark far out, and the centre too.", "Densities of states are of both spins, and are converged to about 5%, except beside narrow peaks and in dips. Those at the Fermi level are averaged over about 0.1 eV, so beside a steep edge they take in its tail.", "The empty d shell of Rb isn't projected on, though those of Ca, Sr and Ba are. So the other atoms' figures take in part of that weight, and can read up to about a fifth higher than they would beside one of those three.", "The rest of the states lies in shells that aren't named, such as most elements' outer s, or in no orbital, as between the atoms. Most metals' empty p shells aren't projected on, so their neighbours' counts and shares take in part of that weight.", "These states are calculated without spin–orbit coupling, which would split Rb 4p and Se 4p."], "values": {"filled_shells": {"Rb 4p": {"electrons_per_atom": 6.0, "centre_eV": -11.74, "lower_mark_eV": -11.9, "upper_mark_eV": -11.6}, "Pd 4d": {"electrons_per_atom": 9.3, "centre_eV": -2.61, "lower_mark_eV": -4.7, "upper_mark_eV": -1.1}, "Se 4p": {"electrons_per_atom": 4.8, "centre_eV": -3.13, "lower_mark_eV": -5.3, "upper_mark_eV": -0.7}}, "states_at_the_fermi_level_per_eV_per_atom": 0.25, "mean_states_per_eV_per_atom_in_ranges_from_the_fermi_level": {"−1.5 to 0 eV": 0.63, "−0.3 to 0 eV": 0.25, "0 to 0.3 eV": 0.29, "0 to 1.5 eV": 0.2}, "shares_at_the_fermi_level_percent": {"Se 4p": 47, "Pd 4d": 42, "the rest": 11}, "states_at_the_fermi_level_per_eV_per_atom_of_its_element": {"Pd 4d": 0.32, "Se 4p": 0.36}}, "structure": {"cell": {"a": 12.612, "b": 4.408, "c": 6.419, "beta": 106.77}, "sites": [["Rb", "4i", 0.1006, 0, 0.3026], ["Pd", "4i", 0.2053, 0, 0.885], ["Se", "4i", 0.3704, 0, 0.2343]], "relaxed_in": "r²SCAN+rVV10", "starting_structure": "a calculated one from the Alexandria database"}, "ground_state": {"method": "r²SCAN+rVV10", "program": "our DFT code", "energy_above_hull_meV_per_atom": 82, "magnetic_order": "none"}, "notes_on_the_results": {"notes": ["Within 1.5 eV of the Fermi level the density of states, per eV and atom and averaged over about 0.1 eV, is highest (1.00) at −0.75 eV. It stays above half of that from −1.48 to −0.43 eV. Within 1.5 eV of the Fermi level it is lowest (0.11) at +1.35 eV.", "The remaining notes are on the crystal's structure and ground state.", "The crystal's relaxation began in space group P-1 with 6 atoms in the primitive cell, and ended within 0.03 Å of the higher symmetry of space group C2/m."]}, "run_times": {"this_property": ["Our DFT code, r²SCAN+rVV10 single point with density of states (6 atoms, 324 k-points, 1,936-point k-mesh for the density of states): 65 s on 16 vCPUs (Intel Xeon)."]}}